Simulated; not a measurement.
{"formula": "Fe6RhIr", "space_group": "P4/mmm", "property": "plasma frequency and Fermi velocity", "method": {"name": "r²SCAN", "program": "The DFT code and BoltzTraP2 26.3.1", "known_error": "In our tests on 28 metals, its plasma frequencies missed the measured ones by 13% in the median and were mostly too high, most of all in the magnets Fe and FeSn, at 1.7 and 2.6 times the measured."}, "notes": ["BoltzTraP2 interpolated the bands from 200 irreducible k-points. The sums over the Fermi surface are at 300 K, without spin–orbit coupling. The plasma frequency is Drude's, unscreened. All electrons are taken to have one mean free path λ, which isn't calculated. Correlations that make electrons heavier are left out.", "These are the figures of the magnetic order that is given, and can change much with that order.", "The remaining notes are on the crystal's structure and ground state.", "r²SCAN puts the magnetic metals Cr, Fe and Co too low in energy beside many of their compounds, so one that has been made can seem unstable, most of all where that element is among its competing phases.", "The magnetic orders were compared without spin–orbit coupling, which is strong on Rh and Ir, and can change which is lowest.", "r²SCAN can give a metal moments that are too large, or that the real one lacks, and can choose the wrong order."], "structure": {"cell": {"a": 5.885, "c": 2.932}, "sites": [["Fe", "2e", 0, 0.5, 0.5], ["Fe", "4j", 0.2491, 0.2491, 0], ["Rh", "1b", 0, 0, 0.5], ["Ir", "1d", 0.5, 0.5, 0.5]], "relaxed_in": "r²SCAN", "starting_structure": "a calculated one from the Alexandria database"}, "values": {"plasma_frequency_eV": 5.23, "rms_fermi_velocity_1e5_m_per_s": 6.56, "resistivity_times_mean_free_path_1e-16_ohm_m2": 13.9, "lowest_plasma_frequency_eV": 5.2, "highest_plasma_frequency_eV": 5.29, "resistivity_times_mean_free_path_along_best_axis_1e-16_ohm_m2": 12.9, "resistivity_times_mean_free_path_along_worst_axis_1e-16_ohm_m2": 14.4, "spin_polarisation_of_current_percent": 53}, "ground_state": {"method": "r²SCAN", "program": "dft", "energy_above_hull_meV_per_atom": 8, "magnetic_order": "ferromagnetic"}, "notes_on_the_results": {"notes": ["The plasma frequency is 5.20 eV in the ab plane and 5.29 along c, with a root mean square of 5.23.", "The resistivity times λ is 14.4 × 10⁻¹⁶ Ω m² in the ab plane and 12.9 along c, with a harmonic mean of 13.9.", "The mean plasma frequency is 4.57 eV for the majority spin and 2.54 eV for the minority spin, which add in squares. In these sums the two spins have 0.12 and 0.19 states per eV and atom, with root-mean-square velocities of 9.22 and 4.06 × 10⁵ m/s. With one relaxation time, the current's spin polarisation is 53%, in favour of the majority spin."]}, "run_times": {"this_property": ["r²SCAN single point with band energies, 3 runs (8 atoms, 882 k-points, spin-polarised): from 12 s (bands at 90 k-points) to 23 s (bands at 200 k-points) on 16 vCPUs (AMD EPYC), summing to 56 s.", "BoltzTraP2, band interpolation and Boltzmann transport, 2 runs (8 atoms): 25 s (17 bands, 90 irreducible k-points) and 25 s (18 bands, 200 irreducible k-points) on 4 vCPUs (Intel Xeon).", "Together these used 18 vCPU-minutes."]}}